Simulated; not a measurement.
{"formula": "Y2IrCu2", "space_group": "C2/m", "property": "relaxed structure and formation energy", "method": {"name": "r²SCAN", "program": "dft", "known_error": "On alloys and other crystals with few anions or none in our tests, it missed measured formation enthalpies by 0.05 eV per atom and volumes by 1.5% on average. Its competing phases and elements may have used any of our builds. Put on one zero, their energies agreed within 0.13 meV per atom in nine of ten, but about one magnetic run in fifty ended in another state."}, "notes": ["A learned potential took the relaxation's first steps, and DFT finished it. No distortion of lower symmetry was looked for, except any that an order of spins or orbitals brings, so the crystal may be unstable against one.", "The values with spin–orbit coupling rest on a further run, with no atom moved. All the others leave it out.", "The hull is built from a list of measured and predicted phases of these elements, in the same method. Most of those were relaxed by a learned potential and then loosely by DFT, which in a few left the potential's cell as it was.", "In our tests the cohesive energies of 22 transition metals missed by 0.4 eV per atom on average, and a compound carries its elements' errors in proportion.", "The states at the Fermi level are averaged over about 0.1 eV.", "A label such as Y1 counts that element's sites, in the structure's order.", "The formation energy is relative to hcp Y (ferromagnetic in r²SCAN, unlike the real metal; the moments lower that metal by about 40 meV per Y atom), fcc Ir and fcc Cu.", "Our list of phases has no other structure of this formula, so none was compared."], "structure": {"cell": {"a": 9.96, "b": 4.027, "c": 10.746, "beta": 113.48}, "sites": [["Y", "4i", 0.0162, 0, 0.3414], ["Y", "4i", 0.1985, 0, 0.1239], ["Ir", "4i", 0.2848, 0, 0.6773], ["Cu", "4i", 0.3579, 0, 0.4501], ["Cu", "4i", 0.4823, 0, 0.1076]], "relaxed_in": "r²SCAN", "before_relaxation": {"source": "a calculated one from the Alexandria database", "space_group": "C2/m", "cell": {"a": 10.045, "b": 4.055, "c": 10.802, "beta": 113.47}, "sites": [["Y", "4i", 0.015, 0, 0.3406], ["Y", "4i", 0.1974, 0, 0.1234], ["Ir", "4i", 0.2858, 0, 0.6785], ["Cu", "4i", 0.3578, 0, 0.4504], ["Cu", "4i", 0.4797, 0, 0.1072]]}}, "values": {"formation_energy_eV_per_atom": -0.452, "energy_above_hull_meV_per_atom": 77, "cohesive_energy_eV_per_atom": 5.08, "band_gap_eV": 0.0, "states_at_fermi_level_per_eV_per_atom": 0.49, "unenhanced_sommerfeld_coefficient_mJ_per_K2_per_mol_of_atoms": 1.16, "density_g_per_cm3": 8.35, "volume_Å3_per_atom": 19.77, "magnetic_order": "none", "formation_energy_with_spin_orbit_eV_per_atom": -0.442, "band_gap_with_spin_orbit_eV": 0.0, "states_at_fermi_level_with_spin_orbit_per_eV_per_atom": 0.5, "dimensions_of_bonding": 3, "is_polar": false, "nearest_neighbours_Å": {"Cu–Cu": 2.48, "Ir–Cu": 2.53, "Y–Ir": 2.89}, "neighbours": {"Y1": "3 Ir (2 at 2.89 and 1 at 2.92 Å), 7 Cu (2 at 2.90, 2 at 3.06 and 3 at 3.13 Å) and 4 Y (1 at 3.49, 1 at 3.55 and 2 at 3.69 Å) [1 more Ir at 3.53 Å]", "Y2": "2 Ir at 2.89 Å, 6 Cu (3 at 2.90, 2 at 3.15 and 1 at 3.22 Å) and 6 Y (1 at 3.49, 2 at 3.69 and 3 at 3.79 Å)", "Ir": "4 Cu (2 at 2.53, 1 at 2.54 and 1 at 2.81 Å) and 5 Y (4 at 2.89 and 1 at 2.92 Å)", "Cu1": "3 Ir (2 at 2.53 and 1 at 2.81 Å), 1 Cu at 2.60 Å and 6 Y at 2.90 to 3.22 Å", "Cu2": "1 Cu at 2.48 Å, 1 Ir at 2.54 Å (Cu–Cu–Ir 116°) and 7 Y (3 at 2.90, 2 at 3.13 and 2 at 3.15 Å)"}, "lowest_mixture_of_other_formulas": [{"formula": "Y2IrCu", "space_group": "P2_1/m", "share_of_atoms": 0.457, "formation_energy_eV_per_atom": -0.636, "structure_is_from": "Alexandria"}, {"formula": "YCu5", "space_group": "P6/mmm", "share_of_atoms": 0.343, "formation_energy_eV_per_atom": -0.194, "structure_is_from": "the Materials Project"}, {"formula": "Y4Ir3", "space_group": "R-3m", "share_of_atoms": 0.2, "formation_energy_eV_per_atom": -0.859, "structure_is_from": "Alexandria"}], "energy_above_that_mixture_meV_per_atom": 77}, "notes_on_the_results": {"notes": ["No lower state came from starting with parallel or opposed spins."]}, "run_times": {"relaxation_and_ground_state": ["The learned potential PET-MAD, first guess at the structure, which DFT may not use (10 atoms): 15 s on 4 vCPUs (Intel Xeon).", "r²SCAN single point, 3 runs (10 atoms): from 23 s (180 k-points, light settings) to 26 s (48 k-points, spin-polarised) on 4 vCPUs (Intel Xeon), summing to 74 s.", "r²SCAN single point, 9 runs: from 13 s (10 atoms, 180 k-points, spin-polarised, light settings) to 33 s (20 atoms, 100 k-points, spin-polarised, light settings) on 16 vCPUs (Intel Xeon), summing to 2.9 min.", "r²SCAN relaxation (10 atoms, 200 k-points, 6 steps): 27 s on 16 vCPUs (Intel Xeon).", "r²SCAN single point with band energies (10 atoms, 240 k-points, bands at 315 k-points): 16 s on 16 vCPUs (Intel Xeon).", "r²SCAN single point with density of states (10 atoms, 120 k-points, 960-point k-mesh for the density of states): 11 s on 16 vCPUs (AMD EPYC).", "r²SCAN+SOC single point with density of states (10 atoms, 120 k-points, 960-point k-mesh for the density of states): 83 s on 16 vCPUs (Intel Xeon).", "Together these used 89 vCPU-minutes."]}}